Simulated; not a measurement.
{"formula": "Pd3Bi2Sb2", "space_group": "C2/m", "property": "band gap", "method": {"name": "HSE06, without phonons or spin–orbit coupling, but for the values that name the coupling", "program": "dft", "known_error": "In our tests HSE06 closed several narrow gaps, of up to 0.3 eV, and an optical one of 0.75 eV. A zero can also be false where the real crystal has a lower symmetry."}, "values": {"band_gap_eV": 0.0, "band_gap_with_spin_orbit_eV": 0.0}, "structure": {"cell": {"a": 12.984, "b": 4.161, "c": 6.05, "beta": 92.12}, "sites": [["Pd", "2a", 0, 0, 0], ["Pd", "4i", 0.2688, 0, 0.345], ["Bi", "4i", 0.3528, 0, 0.9122], ["Sb", "4i", 0.1008, 0, 0.625]], "relaxed_in": "r²SCAN", "starting_structure": "a calculated one from the Alexandria database"}, "ground_state": {"method": "r²SCAN", "program": "dft", "energy_above_hull_meV_per_atom": 89, "band_gap_eV": 0.0, "band_gap_with_spin_orbit_eV": 0.0, "magnetic_order": "none"}, "notes_on_the_results": {"notes": ["When HSE06 is made self-consistent with spin–orbit coupling, there is still no gap."]}, "run_times": {"this_property": ["HSE06 single point with band energies (7 atoms, 135 k-points, bands at 11 k-points): 36 s on 16 vCPUs (Intel Xeon).", "r²SCAN+SOC single point with band energies (7 atoms, 162 k-points, with a search for the band edges over many further k-points): 17 s on 16 vCPUs (AMD EPYC).", "HSE06+SOC single point with band energies (7 atoms, 135 k-points, bands at 3 k-points): 2.0 min on 32 vCPUs (Intel Xeon).", "Together these used 79 vCPU-minutes."]}}